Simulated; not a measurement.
{"formula": "Fe2P3Se", "space_group": "Pm", "property": "relaxed structure and formation energy", "method": {"name": "r²SCAN", "program": "dft", "known_error": "On magnetic metals in our tests, it missed measured formation enthalpies by 0.08 eV per atom and volumes by 2% on average. Its competing phases and elements may have used any of our builds. Put on one zero, their energies agreed within 0.13 meV per atom in nine of ten, but about one magnetic run in fifty ended in another state."}, "notes": ["A learned potential took the relaxation's first steps, and DFT finished it. No distortion of lower symmetry was looked for, except any that an order of spins or orbitals brings, so the crystal may be unstable against one.", "The hull is built from a list of measured and predicted phases of these elements, in the same method. Most of those were relaxed by a learned potential and then loosely by DFT, which in a few left the potential's cell as it was.", "In our tests the cohesive energies of 22 transition metals missed by 0.4 eV per atom on average, and a compound carries its elements' errors in proportion.", "The states at the Fermi level are averaged over about 0.1 eV.", "A label such as Fe1 counts that element's sites, in the structure's order.", "Our list of phases has no other structure of this formula, so none was compared.", "r²SCAN can give a metal moments that are too large, or that the real one lacks, and can choose the wrong order."], "structure": {"cell": {"a": 4.899, "b": 2.954, "c": 5.69, "beta": 90.32}, "sites": [["Fe", "1a", 0, 0, 0], ["Fe", "1b", 0.4873, 0.5, 0.5105], ["P", "1a", 0.1655, 0, 0.3773], ["P", "1a", 0.8159, 0, 0.6322], ["P", "1b", 0.2984, 0.5, 0.859], ["Se", "1b", 0.6645, 0.5, 0.1313]], "relaxed_in": "r²SCAN", "before_relaxation": {"source": "a calculated one from the Open Quantum Materials Database", "space_group": "Pm", "cell": {"a": 4.942, "b": 2.913, "c": 5.687, "beta": 90.41}, "sites": [["Fe", "1a", 0, 0, 0], ["Fe", "1b", 0.4867, 0.5, 0.5105], ["P", "1a", 0.164, 0, 0.3754], ["P", "1a", 0.8162, 0, 0.634], ["P", "1b", 0.2964, 0.5, 0.8564], ["Se", "1b", 0.6629, 0.5, 0.1329]]}}, "values": {"formation_energy_eV_per_atom": -0.337, "energy_above_hull_meV_per_atom": 75, "cohesive_energy_eV_per_atom": 4.01, "band_gap_eV": 0.0, "states_at_fermi_level_per_eV_per_atom": 0.16, "unenhanced_sommerfeld_coefficient_mJ_per_K2_per_mol_of_atoms": 0.39, "density_g_per_cm3": 5.72, "volume_Å3_per_atom": 13.73, "magnetic_order": "ferrimagnetic", "kind_of_order_is_decided_in_this_method": true, "net_moment_μB_per_formula_unit": 0.24, "dimensions_of_bonding": 3, "is_polar": true, "nearest_neighbours_Å": {"Fe–P": 2.19, "P–P": 2.25, "Fe–Se": 2.33}, "neighbours": {"Fe1": "4 P (2 at 2.23, 1 at 2.27 and 1 at 2.29 Å) and 2 Se at 2.34 Å [FeP₄Se₂ octahedron, angles 78 to 99°]", "Fe2": "5 P (1 at 2.19 and 4 at 2.29 Å) and 1 Se at 2.33 Å [FeP₅Se octahedron, angles 80 to 100°]", "P1": "1 P at 2.25 Å and 3 Fe at 2.29 Å", "P2": "1 P at 2.25 Å and 3 Fe (1 at 2.27 and 2 at 2.29 Å)", "P3": "3 Fe (1 at 2.19 and 2 at 2.23 Å) and 1 Se at 2.36 Å", "Se": "3 Fe (1 at 2.33 and 2 at 2.34 Å) and 1 P at 2.36 Å"}, "shortest_distances_of_other_pairs_Å": {"Fe–Fe": 2.95}, "lowest_mixture_of_other_formulas": [{"formula": "FeP2", "space_group": "Pnnm", "share_of_atoms": 0.45, "formation_energy_eV_per_atom": -0.433, "structure_is_from": "the Materials Project"}, {"formula": "Fe4Se5", "space_group": "P4/n", "share_of_atoms": 0.3, "formation_energy_eV_per_atom": -0.429, "structure_is_from": "our own calculations"}, {"formula": "FeP4", "space_group": "C2/c", "share_of_atoms": 0.25, "formation_energy_eV_per_atom": -0.353, "structure_is_from": "the Materials Project"}], "energy_above_that_mixture_meV_per_atom": 75}, "notes_on_the_results": {"notes": ["The formation energy is relative to ferromagnetic bcc Fe, black P (measured enthalpies usually start from red P or else from white P, which lies higher) and trigonal Se."]}, "run_times": {"relaxation_and_ground_state": ["The learned potential PET-OMat, first guess at the structure, which DFT may not use (6 atoms): 9 s on 4 vCPUs (AMD EPYC).", "r²SCAN single point, 11 runs (6 atoms): from 6 s (378 k-points, light settings) to 12 s (336 k-points, spin-polarised, light settings) on 4 vCPUs (AMD EPYC), summing to 1.7 min.", "r²SCAN single point, 17 runs (spin-polarised): from 5 s (12 atoms, 180 k-points, light settings) to 20 s (12 atoms, 504 k-points) on 16 vCPUs, summing to 3.1 min.", "r²SCAN relaxation, 5 runs (spin-polarised): from 13 s (6 atoms, 480 k-points, 8 steps) to 56 s (12 atoms, 245 k-points, 7 steps) on 16 vCPUs, summing to 2.6 min.", "r²SCAN single point with band energies (6 atoms, 1,008 k-points, bands at 684 k-points, spin-polarised): 21 s on 16 vCPUs (AMD EPYC).", "Together these used 1.7 vCPU-hours."]}}